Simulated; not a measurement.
{"material": "amorphous Ni₃₂Fe₃₀Ta₂₀P₁₈", "nominal_atomic_percent": {"Fe": 30.0, "Ni": 32.0, "P": 18.0, "Ta": 20.0}, "how_its_cells_were_made": "The learned potential PET-OMat-S 1.0 cooled 6 melts of about 100 atoms (starting temperature 2000 to 2400 K) at 22 to 26 K/ps, with its pressure corrected to DFT's, to 45% of their starting temperature, and then to 300 K in a few ps. VASP, in r²SCAN at one k-point, with collinear spin from a ferromagnetic start, then relaxed each glass's atoms and volume at 0 K. So fast a quench leaves more disorder than a real glass has, and the composition may really crystallise or unmix.", "cell": "Number 5 of 6. One cell's values scatter about the glass's.", "atoms_in_the_cell": {"Fe": 30, "Ni": 32, "P": 18, "Ta": 20}, "structure": {"method": "A learned potential's quench, relaxed in r²SCAN by VASP.", "cubic_cell_side_angstrom": 10.795, "positions_angstrom": {"Fe": [[7.89, 5.56, 6.09], [1.17, 0.06, 3.42], [7.43, 4.79, 1.97], [10.58, 2.17, 0.11], [3.57, 4.4, 10.37], [10.35, 5.79, 5.54], [5.35, 2.41, 7.01], [9.02, 0.15, 3.33], [7.94, 9.53, 8.37], [7.92, 8.66, 10.58], [6.33, 10.68, 9.92], [0.5, 3.6, 5.17], [6.33, 0.9, 5.22], [6.34, 8.54, 2.81], [1.3, 8.92, 10.16], [6.38, 5.2, 4.1], [9.52, 6.22, 1.27], [2.68, 8.75, 8.09], [7.98, 2.83, 10.11], [5.68, 2.13, 9.26], [10.46, 9.2, 4.23], [7.57, 2.14, 3.01], [3.31, 1.46, 8.21], [0.0, 5.04, 3.09], [0.99, 4.68, 7.3], [5.64, 8.31, 0.22], [6.56, 7.35, 5.2], [4.93, 10.31, 1.36], [10.65, 0.96, 5.31], [8.99, 8.65, 2.14]], "Ni": [[7.67, 5.62, 10.38], [9.34, 3.81, 1.37], [9.31, 7.19, 9.31], [3.79, 10.01, 9.89], [5.97, 3.96, 0.05], [0.71, 6.98, 8.26], [8.67, 10.58, 5.76], [3.81, 1.04, 5.66], [6.76, 9.44, 6.26], [10.14, 0.12, 7.65], [6.26, 1.68, 0.91], [3.99, 4.61, 3.8], [7.1, 4.26, 8.28], [5.61, 3.38, 2.48], [7.53, 10.46, 1.32], [10.64, 10.54, 1.17], [4.41, 6.98, 4.04], [5.4, 5.2, 6.35], [0.96, 7.86, 6.02], [8.92, 0.37, 9.96], [2.31, 6.2, 2.39], [1.63, 3.02, 9.35], [1.99, 3.48, 3.21], [7.09, 3.33, 5.75], [2.22, 8.56, 3.81], [0.72, 8.14, 1.84], [1.67, 1.58, 1.4], [8.85, 4.06, 4.11], [1.03, 2.0, 7.21], [5.3, 6.04, 9.7], [0.57, 6.58, 10.72], [4.94, 8.07, 6.82]], "P": [[8.08, 9.0, 4.37], [8.62, 1.91, 5.03], [7.33, 7.03, 1.37], [3.6, 3.68, 1.7], [4.86, 4.23, 8.39], [10.08, 2.01, 8.77], [0.43, 7.13, 3.75], [1.7, 5.27, 9.42], [4.71, 8.12, 8.98], [10.13, 8.55, 0.15], [9.53, 5.87, 7.62], [3.99, 8.17, 2.21], [1.88, 1.85, 4.79], [0.48, 9.14, 7.98], [3.12, 7.97, 5.77], [6.19, 0.25, 3.0], [5.13, 3.04, 4.78], [8.77, 1.46, 1.14]], "Ta": [[9.96, 4.52, 9.63], [7.66, 1.32, 7.68], [2.15, 5.73, 4.98], [9.43, 3.47, 6.88], [3.76, 1.68, 0.02], [2.47, 10.0, 1.38], [3.85, 1.46, 3.06], [8.61, 6.63, 3.76], [9.26, 8.17, 6.55], [5.07, 10.56, 7.57], [3.07, 3.52, 6.39], [3.05, 7.28, 10.74], [10.5, 2.27, 2.92], [1.87, 10.34, 6.11], [1.29, 0.44, 9.54], [3.29, 6.16, 7.74], [4.6, 9.65, 4.44], [7.01, 7.05, 8.09], [5.04, 5.92, 1.65], [1.19, 4.23, 0.93]]}}, "density": {"method": "The volume that VASP's r²SCAN gave after the learned potential's quench.", "known_error": "Against 31 measured amorphous metals it was 3% high on average, and its root-mean-square error in a change was 9%.", "g_per_cm3": 10.2}}